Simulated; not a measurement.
{"formula": "KOH", "space_group": "P2_1/c", "property": "relaxed structure and ground state", "method": {"name": "vdW-DF2", "program": "VASP 6.6.1", "in_general": "The crystal is relaxed with density functional theory in VASP, a plane-wave PAW code, using vdW-DF2, a nonlocal van der Waals functional, with spin. DFT starts from a learned potential's guess (PET-MAD or PET-OMat) where that lies near the starting structure, and from the starting structure too where the guess goes far. A few collinear magnetic orders are tried wherever a moment survives, and the relaxation keeps the starting symmetry unless such an order lowers it. All this is at 0 K, for perfectly ordered crystals, without zero-point energy, spin–orbit coupling or a Hubbard U. VASP gives the energies, forces and stresses, and our own optimiser moves the atoms and the cell, with the stress corrected for the finite cutoff.", "caveats": ["When hot, KOH is cubic, with its OH ions oriented at random. This is an ordered monoclinic form."]}, "caution": "Some of these results are doubtful; see the notes after them.", "values": {"volume_Å3_per_atom": 14.88, "density_g_per_cm3": 2.09, "formation_energy_eV_per_atom": -1.489, "band_gap_eV": 3.52, "least_direct_gap_eV": 3.52, "magnetic_order": "none"}, "structure": {"cell": {"a": 6.087, "b": 4.004, "c": 8.066, "beta": 114.75}, "sites": [["K", "4e", 0.2131, 0.2423, 0.4398], ["O", "4e", 0.2758, 0.7242, 0.2234], ["H", "4e", 0.414, 0.6442, 0.7306]], "relaxed_in": "vdW-DF2", "starting_structure": "a measured one, of the deuterated compound, from the Crystallography Open Database", "before_relaxation": {"space_group": "P2_1/c", "cell": {"a": 5.903, "b": 3.942, "c": 7.922, "beta": 113.95}, "sites": [["K", "4e", 0.205, 0.243, 0.441], ["O", "4e", 0.266, 0.736, 0.211], ["H", "4e", 0.431, 0.639, 0.737]]}}, "measured": ["Measured at an unlisted temperature: a = 5.903 Å, b = 3.942 Å, c = 7.922 Å and β = 113.95° (Mach et al., Zeitschrift für anorganische und allgemeine Chemie 553, 187, 1987; COD 1538672). That crystal had deuterium in place of hydrogen. The relaxed volume is 6.0% larger. In the measured cell, the relaxed fractional coordinates put every atom within 0.11 Å of its measured place."], "notes_on_the_results": {"notes": ["Relaxed KOH: space group P2_1/c, 12 atoms in the primitive cell, 14.88 Å³ per atom, 2.09 g/cm³", "Neighbours: K has 6 O at 2.70 to 3.16 Å [KO₆ octahedron, uneven bonds, angles 64 to 103°]. O has 1 H at 0.97 Å and 6 K at 2.70 to 3.16 Å. H has 1 O at 0.97 Å, and faces 1 O at 2.30 Å (O–H···O 171°). The shortest K–K distance is 3.67 Å.", "The strongest bonds, judged by their lengths, form layers, but the longer bonds between those add up to enough for the network to count as three-dimensional. They wouldn't if all were about 0.1 Å longer, so calling it three-dimensional says little about how firmly the layers hold.", "DFT ends in this structure both from the starting structure and from a learned potential's guess.", "Formation energy: −1.489 eV per atom, from bcc K (space group Im-3m), O₂ molecules and H₂ molecules.", "Magnetism: no moments survive from a start with parallel spins.", "Band gap (vdW-DF2): 3.52 eV, direct, at Γ."]}, "run_times": {"this_calculation": ["VASP, vdW-DF2 single point, 3 runs (12 atoms): from 44 s (36 k-points, spin-polarised, light settings) to 84 s (120 k-points) on 16 vCPUs (AMD EPYC), summing to 2.9 min.", "The learned potential PET-OMat, finite-difference Hessian to precondition DFT's relaxation, 2 runs (12 atoms): 10 s each on 4 vCPUs (Intel Xeon).", "VASP, vdW-DF2 relaxation, 2 runs (12 atoms): 2.6 min (24 k-points, 9 steps) and 6.7 min (36 k-points, 19 steps) on 16 vCPUs.", "VASP, vdW-DF2 single point with band energies (12 atoms, 50 k-points, bands at 141 k-points): 1.8 min on 16 vCPUs (AMD EPYC).", "Together these used 3.7 vCPU-hours."]}}